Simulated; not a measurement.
{"formula": "AsI3", "space_group": "R-3", "property": "the gap in a hybrid whose exact exchange follows the crystal's screening at every distance", "method": {"name": "a range-separated dielectric-dependent hybrid, starting from the crystal as relaxed in r²SCAN+rVV10", "program": "dft", "run_in": "DD-RSH-CAM with spin–orbit coupling", "in_general": "DD-RSH-CAM (Chen et al., 2018, Phys. Rev. Materials 2, 073803) has full exact exchange at short range, and at long range a share 1/ε∞, by r²SCAN. Elements beyond Ni bring spin–orbit coupling, except beside some lanthanides. Zero-point motion is omitted. On 37 semiconductors without O or Cu, at measured cells, its mean error was 0.16 eV, and plain HSE06's 0.22. Many oxides' gaps are 0.5 to 1 eV too wide. The DFT code gives the permittivity, the screening and the levels. Our own scripts fit the range, and find the band edges, taking levels between the k-mesh's points from a like hybrid of shorter range."}, "structure": {"cell": {"a": 7.156, "c": 20.419}, "sites": [["As", "6c", 0, 0, 0.1824], ["I", "18f", 0.0055, 0.3251, 0.7495]], "relaxed_in": "r²SCAN+rVV10", "starting_structure": "a measured one from the Crystallography Open Database"}, "values": {"band_gap_by_DD-RSH-CAM_in_eV": 2.8, "excess_of_the_least_direct_gap_over_the_band_gap_by_DD-RSH-CAM_in_eV": 0.18, "electronic_permittivity_by_r²SCAN": 7.01, "inverse_range_of_the_screening_in_Å⁻¹": 1.14}, "notes_on_the_results": {"notes": ["The DFT code calculated the crystal as relaxed in r²SCAN+rVV10, with no atom moved, and made its orbitals self-consistent in the dielectric-dependent hybrid DD-RSH-CAM. Here its share of exact exchange falls from 100% at short range to 14.3% at long range, and the rest is PBE's. The share is half way down when two electrons are 0.42 Å apart.", "The share at long range is the inverse of the electronic permittivity, which by perturbation theory in r²SCAN is 7.01, the mean of the principal values 5.78, 7.62 and 7.62.", "The inverse range, μ = 1.14 Å⁻¹, is fitted to the screening, as calculated at 1236 wavevectors in the random-phase approximation on r²SCAN's bands.", "Band gap in DD-RSH-CAM, with spin–orbit coupling: 2.80 eV, indirect, from a point near k = (0.21, −0.11, 0.72) to Γ. At their nearest, the two edges' k-points lie 0.29 Å⁻¹ apart. The least direct gap is 2.98 eV, at a point near k = (0.26, −0.11, 0.33). Without the coupling the band gap is 3.15 eV. The change that the coupling makes was found on a coarser k-mesh. Here k is in the reciprocal axes of the conventional cell."]}, "run_times": {"this_calculation": ["r²SCAN DFPT permittivity and Born charges with their ground state (8 atoms, 4×4×4 k-mesh, 6×6×6 k-mesh for the field's response in a reduced basis): 3.7 min on 16 vCPUs (AMD EPYC).", "RPA@r²SCAN dielectric matrix at one q-point with its ground state (8 atoms, 4 k-points, 1,259 empty bands, 150 eV screening cutoff): 56 s on 16 vCPUs (AMD EPYC).", "DD-RSH-CAM single point, 2 runs (8 atoms): 34 s (3×3×3 k-mesh) and 53 s (50 k-points) on 16 vCPUs (AMD EPYC).", "DD-RSH-CAM's screened stand-in single point with band energies, 2 runs (8 atoms): 96 s (3×3×3 k-mesh, bands at 6 k-points) and 2.3 min (50 k-points, bands at 5 k-points) on 16 vCPUs (Intel Xeon).", "r²SCAN+SOC single point with band energies (8 atoms, 25 k-points, with a search for the band edges over many further k-points): 2.5 min on 16 vCPUs (AMD EPYC).", "DD-RSH-CAM+SOC single point (8 atoms, 3×3×3 k-mesh): 3.2 min on 16 vCPUs (Intel Xeon).", "DD-RSH-CAM's screened stand-in+SOC single point with band energies (8 atoms, 3×3×3 k-mesh, bands at 4 k-points): 3.4 min on 32 vCPUs (AMD EPYC).", "Together these used 6.0 vCPU-hours."]}}